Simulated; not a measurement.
{"material": "amorphous Hf₂Y₂O₇ on 4H-SiC", "family": "amorphous insulators on GaN and silicon carbide", "design": {"channel": "4H-SiC", "host": "Y", "guest": "Hf", "share": 0.5, "nitrogen": 0}, "what": "one periodic stack of amorphous Hf₂Y₂O₇ and 4H-SiC(0001), with two interfaces", "formula": "Hf16Y16C120H24O68Si120", "method": "Quenched from the melt with the learned potential PET-MAD, and partly relaxed in r²SCAN with the channel's inner planes held. The barriers use this stack's line-up, HSE06 edges for the channel, and dielectric-dependent PBE0 edges for the vibrating glass. The channel is two mirrored halves, whose backs are capped with hydrogen and face each other across a gap.", "check_against_measurements": {"summary": "Barriers for holes were compared with 18 photoemission values from three groups, mostly of simple oxides on GaN. A change of insulator within one group's values was 0.63 eV off, against 1.03 eV for predicting no change, but among the metal oxides alone it was hardly better than predicting no change. Barriers for electrons failed the same check (1.6 eV off, no better than no change), and oxynitrides, the interface's own dipole and the other properties are unchecked.", "properties": {"barrier for holes": {"bar": "missed, with an error in a change of 0.63 eV, where 0.5 was allowed and predicting no change gives 1.03", "least_change_taken_as_resolved": "0.65 eV"}}, "failed": {"barrier for electrons": "an error in a change of 1.63 eV, against a bar of 0.50 and 1.60 for predicting no change"}}, "known_limit": "Against 12 measured cases on GaN and SiC, ten of this method's conduction edges were within about 0.8 eV, as often high as low. MgO's was about 3 eV too low, and that of an oxide of Al and Ti 1.5 eV too high. So a change in the barrier for electrons between insulators was no better than predicting none.", "caveats": ["By our own rule, a cell is partly crystallised if its cations' strongest Bragg peak is over half a perfect crystal's. Glassy ones have 0.15 to 0.4 of it, and some lie between.", "The hybrid's gaps of these glasses can miss those of real films by about 2 eV either way. Silica's is 9.9 eV against a measured 8.9 (Afanas'ev and Stesmans, 2000), and MgO's barriers on GaN are 2.3 eV for holes and 0.1 for electrons, against a measured 1.2 and 2.8 (Supardan and colleagues, 2019)."], "against_photoemission": "This very pair wasn't compared. In the check's Al₂Hf₂O₇ on 4H-SiC, the insulator's conduction edge over the channel's valence edge is 0.24 eV below one group's measured value, and the barrier for holes is 1.01 eV above one group's measured value. In the check's HfO₂ on 4H-SiC, the insulator's conduction edge over the channel's valence edge is 0.23 eV above one group's measured value, and the barrier for holes is 0.57 eV above one group's measured value. This design may miss by another amount.", "quench_ps": 13.8, "partly_crystallised": false, "strongest_bragg_peak_of_the_cations": 0.318, "barriers_ev": {"electrons": 0.925, "holes": 2.122}, "r2scan_gap_at_one_k_point_ev": 2.827, "largest_force_left_ev_angstrom": 0.088, "structure_from_learned_potential": {"lattice_angstrom": [[9.228, 5.328, 0.0], [-9.228, 5.328, 0.0], [0.0, 0.0, 44.514]], "sites_fractional": [["Si", 0.9994, 0.5047, 0.6157], ["Si", 0.1689, 0.838, 0.6173], ["Si", 0.9983, 0.0013, 0.617], ["Si", 0.163, 0.3352, 0.6151], ["Si", 0.3314, 0.6649, 0.6153], ["Si", 0.3314, 0.1763, 0.615], ["Si", 0.4994, 0.5027, 0.6159], ["Si", 0.6625, 0.8348, 0.6169], ["Si", 0.4951, 0.0027, 0.614], ["Si", 0.6674, 0.3372, 0.6163], ["Si", 0.8325, 0.6696, 0.6175], ["Si", 0.8213, 0.1629, 0.615], ["C", 0.1667, 0.671, 0.6018], ["C", 0.3295, 0.0053, 0.6018], ["C", 0.1619, 0.168, 0.6014], ["C", 0.3317, 0.4987, 0.601], ["C", 0.498, 0.8352, 0.6015], ["C", 0.5012, 0.3377, 0.6016], ["C", 0.6663, 0.6697, 0.6027], ["C", 0.8311, 0.9999, 0.6022], ["C", 0.6616, 0.169, 0.6006], ["C", 0.8327, 0.5044, 0.6019], ["C", 0.0, 0.8352, 0.6031], ["C", 0.9944, 0.3332, 0.6024], ["Si", 0.1666, 0.6678, 0.5593], ["Si", 0.3322, 0.0007, 0.5591], ["Si", 0.1655, 0.1666, 0.559], ["Si", 0.3331, 0.4995, 0.5589], ["Si", 0.5, 0.8335, 0.5592], ["Si", 0.5005, 0.3342, 0.5592], ["Si", 0.6668, 0.6673, 0.5597], ["Si", 0.833, 0.9996, 0.5595], ["Si", 0.6659, 0.1673, 0.5587], ["Si", 0.8332, 0.5011, 0.5594], ["Si", 1.0, 0.8333, 0.5598], ["Si", 0.9989, 0.3332, 0.5594], ["C", 0.1667, 0.5, 0.5451], ["C", 0.3333, 0.8333, 0.5451], ["C", 0.1667, 1.0, 0.5451], ["C", 0.3333, 0.3333, 0.5451], ["C", 0.5, 0.6667, 0.5451], ["C", 0.5, 0.1667, 0.5451], ["C", 0.6667, 0.5, 0.5451], ["C", 0.8333, 0.8333, 0.5451], ["C", 0.6667, 1.0, 0.5451], ["C", 0.8333, 0.3333, 0.5451], ["C", 0.0, 0.6667, 0.5451], ["C", 0.0, 0.1667, 0.5451], ["Si", 0.1667, 0.5, 0.5025], ["Si", 0.3333, 0.8333, 0.5025], ["Si", 0.1667, 1.0, 0.5025], ["Si", 0.3333, 0.3333, 0.5025], ["Si", 0.5, 0.6667, 0.5025], ["Si", 0.5, 0.1667, 0.5025], ["Si", 0.6667, 0.5, 0.5025], ["Si", 0.8333, 0.8333, 0.5025], ["Si", 0.6667, 1.0, 0.5025], ["Si", 0.8333, 0.3333, 0.5025], ["Si", 0.0, 0.6667, 0.5025], ["Si", 0.0, 0.1667, 0.5025], ["C", 0.1667, 0.6667, 0.4883], ["C", 0.3333, 0.0, 0.4883], ["C", 0.1667, 0.1667, 0.4883], ["C", 0.3333, 0.5, 0.4883], ["C", 0.5, 0.8333, 0.4883], ["C", 0.5, 0.3333, 0.4883], ["C", 0.6667, 0.6667, 0.4883], ["C", 0.8333, 0.0, 0.4883], ["C", 0.6667, 0.1667, 0.4883], ["C", 0.8333, 0.5, 0.4883], ["C", 0.0, 0.8333, 0.4883], ["C", 0.0, 0.3333, 0.4883], ["Si", 0.1667, 0.6667, 0.4459], ["Si", 0.3333, 0.0, 0.4459], ["Si", 0.1667, 0.1667, 0.4459], ["Si", 0.3333, 0.5, 0.4459], ["Si", 0.5, 0.8333, 0.4459], ["Si", 0.5, 0.3333, 0.4459], ["Si", 0.6667, 0.6667, 0.4459], ["Si", 0.8333, 0.0, 0.4459], ["Si", 0.6667, 0.1667, 0.4459], ["Si", 0.8333, 0.5, 0.4459], ["Si", 0.0, 0.8333, 0.4459], ["Si", 0.0, 0.3333, 0.4459], ["C", 1.0, 0.5, 0.4319], ["C", 0.1667, 0.8333, 0.4319], ["C", 0.0, 0.0, 0.4319], ["C", 0.1667, 0.3333, 0.4319], ["C", 0.3333, 0.6667, 0.4319], ["C", 0.3333, 0.1667, 0.4319], ["C", 0.5, 0.5, 0.4319], ["C", 0.6667, 0.8333, 0.4319], ["C", 0.5, 1.0, 0.4319], ["C", 0.6667, 0.3333, 0.4319], ["C", 0.8333, 0.6667, 0.4319], ["C", 0.8333, 0.1667, 0.4319], ["Si", 1.0, 0.5, 0.3894], ["Si", 0.1667, 0.8333, 0.3894], ["Si", 0.0, 0.0, 0.3894], ["Si", 0.1667, 0.3333, 0.3894], ["Si", 0.3333, 0.6667, 0.3894], ["Si", 0.3333, 0.1667, 0.3894], ["Si", 0.5, 0.5, 0.3894], ["Si", 0.6667, 0.8333, 0.3894], ["Si", 0.5, 1.0, 0.3894], ["Si", 0.6667, 0.3333, 0.3894], ["Si", 0.8333, 0.6667, 0.3894], ["Si", 0.8333, 0.1667, 0.3894], ["C", 0.1667, 0.6667, 0.3752], ["C", 0.3333, 0.0, 0.3752], ["C", 0.1667, 0.1667, 0.3752], ["C", 0.3333, 0.5, 0.3752], ["C", 0.5, 0.8333, 0.3752], ["C", 0.5, 0.3333, 0.3752], ["C", 0.6667, 0.6667, 0.3752], ["C", 0.8333, 0.0, 0.3752], ["C", 0.6667, 0.1667, 0.3752], ["C", 0.8333, 0.5, 0.3752], ["C", 0.0, 0.8333, 0.3752], ["C", 0.0, 0.3333, 0.3752], ["H", 0.1667, 0.6667, 0.3512], ["H", 0.3333, 0.0, 0.3512], ["H", 0.1667, 0.1667, 0.3512], ["H", 0.3333, 0.5, 0.3512], ["H", 0.5, 0.8333, 0.3512], ["H", 0.5, 0.3333, 0.3512], ["H", 0.6667, 0.6667, 0.3512], ["H", 0.8333, 0.0, 0.3512], ["H", 0.6667, 0.1667, 0.3512], ["H", 0.8333, 0.5, 0.3512], ["H", 0.0, 0.8333, 0.3512], ["H", 0.0, 0.3333, 0.3512], ["Si", 0.0022, 0.5069, 0.0004], ["Si", 0.1698, 0.8393, 0.9999], ["Si", 0.0069, 0.0044, 0.0004], ["Si", 0.1725, 0.3415, 0.0006], ["Si", 0.341, 0.6737, 0.0005], ["Si", 0.3384, 0.1713, 0.9997], ["Si", 0.5032, 0.5022, 0.9997], ["Si", 0.672, 0.8396, 0.9994], ["Si", 0.5023, 0.0067, 0.0011], ["Si", 0.6721, 0.339, 0.9997], ["Si", 0.8397, 0.6721, 0.9984], ["Si", 0.8373, 0.1678, 0.0006], ["C", 0.1714, 0.6714, 0.0133], ["C", 0.3353, 0.005, 0.0146], ["C", 0.1727, 0.174, 0.0137], ["C", 0.3389, 0.5057, 0.0142], ["C", 0.5052, 0.8396, 0.0144], ["C", 0.504, 0.3369, 0.0139], ["C", 0.6702, 0.6701, 0.0124], ["C", 0.8379, 0.0027, 0.0143], ["C", 0.6715, 0.1719, 0.0138], ["C", 0.8363, 0.505, 0.0141], ["C", 0.0028, 0.836, 0.0144], ["C", 0.0034, 0.3386, 0.0138], ["Si", 0.1674, 0.6675, 0.0563], ["Si", 0.3333, 0.0009, 0.0567], ["Si", 0.1679, 0.1679, 0.0564], ["Si", 0.3344, 0.5009, 0.0567], ["Si", 0.501, 0.8344, 0.0567], ["Si", 0.5005, 0.3338, 0.0565], ["Si", 0.6675, 0.6673, 0.0559], ["Si", 0.8338, 0.0, 0.0566], ["Si", 0.6675, 0.1677, 0.0565], ["Si", 0.8337, 0.501, 0.0565], ["Si", 0.0001, 0.8334, 0.0565], ["Si", 0.0004, 0.3342, 0.0565], ["C", 0.1667, 0.5, 0.0706], ["C", 0.3333, 0.8333, 0.0706], ["C", 0.1667, 1.0, 0.0706], ["C", 0.3333, 0.3333, 0.0706], ["C", 0.5, 0.6667, 0.0706], ["C", 0.5, 0.1667, 0.0706], ["C", 0.6667, 0.5, 0.0706], ["C", 0.8333, 0.8333, 0.0706], ["C", 0.6667, 1.0, 0.0706], ["C", 0.8333, 0.3333, 0.0706], ["C", 0.0, 0.6667, 0.0706], ["C", 0.0, 0.1667, 0.0706], ["Si", 0.1667, 0.5, 0.1131], ["Si", 0.3333, 0.8333, 0.1131], ["Si", 0.1667, 1.0, 0.1131], ["Si", 0.3333, 0.3333, 0.1131], ["Si", 0.5, 0.6667, 0.1131], ["Si", 0.5, 0.1667, 0.1131], ["Si", 0.6667, 0.5, 0.1131], ["Si", 0.8333, 0.8333, 0.1131], ["Si", 0.6667, 1.0, 0.1131], ["Si", 0.8333, 0.3333, 0.1131], ["Si", 0.0, 0.6667, 0.1131], ["Si", 0.0, 0.1667, 0.1131], ["C", 0.1667, 0.6667, 0.1273], ["C", 0.3333, 0.0, 0.1273], ["C", 0.1667, 0.1667, 0.1273], ["C", 0.3333, 0.5, 0.1273], ["C", 0.5, 0.8333, 0.1273], ["C", 0.5, 0.3333, 0.1273], ["C", 0.6667, 0.6667, 0.1273], ["C", 0.8333, 0.0, 0.1273], ["C", 0.6667, 0.1667, 0.1273], ["C", 0.8333, 0.5, 0.1273], ["C", 0.0, 0.8333, 0.1273], ["C", 0.0, 0.3333, 0.1273], ["Si", 0.1667, 0.6667, 0.1697], ["Si", 0.3333, 0.0, 0.1697], ["Si", 0.1667, 0.1667, 0.1697], ["Si", 0.3333, 0.5, 0.1697], ["Si", 0.5, 0.8333, 0.1697], ["Si", 0.5, 0.3333, 0.1697], ["Si", 0.6667, 0.6667, 0.1697], ["Si", 0.8333, 0.0, 0.1697], ["Si", 0.6667, 0.1667, 0.1697], ["Si", 0.8333, 0.5, 0.1697], ["Si", 0.0, 0.8333, 0.1697], ["Si", 0.0, 0.3333, 0.1697], ["C", 1.0, 0.5, 0.1837], ["C", 0.1667, 0.8333, 0.1837], ["C", 0.0, 0.0, 0.1837], ["C", 0.1667, 0.3333, 0.1837], ["C", 0.3333, 0.6667, 0.1837], ["C", 0.3333, 0.1667, 0.1837], ["C", 0.5, 0.5, 0.1837], ["C", 0.6667, 0.8333, 0.1837], ["C", 0.5, 1.0, 0.1837], ["C", 0.6667, 0.3333, 0.1837], ["C", 0.8333, 0.6667, 0.1837], ["C", 0.8333, 0.1667, 0.1837], ["Si", 1.0, 0.5, 0.2263], ["Si", 0.1667, 0.8333, 0.2263], ["Si", 0.0, 0.0, 0.2263], ["Si", 0.1667, 0.3333, 0.2263], ["Si", 0.3333, 0.6667, 0.2263], ["Si", 0.3333, 0.1667, 0.2263], ["Si", 0.5, 0.5, 0.2263], ["Si", 0.6667, 0.8333, 0.2263], ["Si", 0.5, 1.0, 0.2263], ["Si", 0.6667, 0.3333, 0.2263], ["Si", 0.8333, 0.6667, 0.2263], ["Si", 0.8333, 0.1667, 0.2263], ["C", 0.1667, 0.6667, 0.2404], ["C", 0.3333, 0.0, 0.2404], ["C", 0.1667, 0.1667, 0.2404], ["C", 0.3333, 0.5, 0.2404], ["C", 0.5, 0.8333, 0.2404], ["C", 0.5, 0.3333, 0.2404], ["C", 0.6667, 0.6667, 0.2404], ["C", 0.8333, 0.0, 0.2404], ["C", 0.6667, 0.1667, 0.2404], ["C", 0.8333, 0.5, 0.2404], ["C", 0.0, 0.8333, 0.2404], ["C", 0.0, 0.3333, 0.2404], ["H", 0.1667, 0.6667, 0.2645], ["H", 0.3333, 0.0, 0.2645], ["H", 0.1667, 0.1667, 0.2645], ["H", 0.3333, 0.5, 0.2645], ["H", 0.5, 0.8333, 0.2645], ["H", 0.5, 0.3333, 0.2645], ["H", 0.6667, 0.6667, 0.2645], ["H", 0.8333, 0.0, 0.2645], ["H", 0.6667, 0.1667, 0.2645], ["H", 0.8333, 0.5, 0.2645], ["H", 0.0, 0.8333, 0.2645], ["H", 0.0, 0.3333, 0.2645], ["Y", 0.558, 0.4348, 0.7464], ["O", 0.1736, 0.8504, 0.9636], ["Hf", 0.5269, 0.3431, 0.9328], ["O", 0.3506, 0.88, 0.9137], ["O", 0.0019, 0.5127, 0.6523], ["O", 0.4396, 0.1698, 0.9058], ["Hf", 0.0088, 0.8432, 0.6858], ["O", 0.3797, 0.3818, 0.9073], ["O", 0.5847, 0.7077, 0.845], ["O", 0.5877, 0.075, 0.8074], ["O", 0.8583, 0.8296, 0.7119], ["O", 0.681, 0.3442, 0.6527], ["O", 0.8179, 0.8231, 0.8867], ["O", 0.85, 0.1685, 0.9637], ["O", 0.6719, 0.3482, 0.9628], ["Y", 0.3754, 0.0806, 0.6842], ["O", 0.6926, 0.4984, 0.7082], ["O", 0.1538, 0.538, 0.8447], ["O", 0.3634, 0.6101, 0.7889], ["O", 0.3317, 0.2025, 0.6515], ["Y", 0.6507, 0.6739, 0.6895], ["O", 0.4888, 0.4858, 0.9621], ["O", 0.9996, 0.6609, 0.7], ["O", 0.0206, 0.0091, 0.9646], ["O", 0.3929, 0.2678, 0.7103], ["Y", 0.9799, 0.3221, 0.8695], ["O", 0.3994, 0.1881, 0.763], ["Hf", 0.3452, 0.518, 0.9326], ["O", 0.4869, 0.8951, 0.8561], ["O", 0.7764, 0.0125, 0.7076], ["Hf", 0.2971, 0.2228, 0.8716], ["O", 0.1319, 0.0249, 0.9037], ["O", 0.867, 0.6477, 0.8399], ["O", 0.1888, 0.2988, 0.846], ["O", 0.8512, 0.6705, 0.9618], ["O", 0.996, 0.2008, 0.9083], ["Y", 0.5703, 0.1212, 0.7585], ["Y", 0.8903, 0.9824, 0.9275], ["Y", 0.1951, 0.6566, 0.6854], ["O", 0.1447, 0.2634, 0.7126], ["O", 0.3513, 0.1739, 0.962], ["O", 0.4599, 0.6965, 0.9068], ["O", 0.9997, 0.0004, 0.6545], ["O", 0.1757, 0.9896, 0.7112], ["O", 0.653, 0.8344, 0.6539], ["O", 0.4419, 0.7994, 0.7018], ["O", 0.7889, 0.1391, 0.6513], ["O", 0.7069, 0.3968, 0.7747], ["Hf", 0.9939, 0.3341, 0.9386], ["O", 0.4283, 0.531, 0.7112], ["O", 0.1798, 0.8496, 0.6551], ["Y", 0.6602, 0.5698, 0.8629], ["O", 0.0481, 0.7116, 0.8987], ["O", 0.7925, 0.3071, 0.8413], ["Hf", 0.608, 0.9753, 0.6826], ["O", 0.4977, 0.5033, 0.6531], ["Y", 0.0245, 0.8525, 0.8668], ["Hf", 0.834, 0.4633, 0.6843], ["O", 0.3245, 0.6478, 0.6508], ["Hf", 0.8016, 0.9337, 0.7489], ["Y", 0.8664, 0.481, 0.8097], ["Hf", 0.8974, 0.5729, 0.9277], ["Y", 0.2723, 0.6991, 0.8812], ["Hf", 0.3309, 0.3694, 0.6818], ["O", 0.4946, 0.3312, 0.8531], ["Hf", 0.6773, 0.8924, 0.8699], ["O", 0.3628, 0.6802, 0.9634], ["O", 0.8353, 0.0729, 0.853], ["Hf", 0.413, 0.6874, 0.7414], ["O", 0.6736, 0.8521, 0.9624], ["O", 0.6969, 0.5025, 0.9092], ["O", 0.8105, 0.1467, 0.7581], ["O", 0.9945, 0.5077, 0.9629], ["O", 0.4965, 0.0086, 0.9645], ["O", 0.173, 0.4961, 0.9104], ["Y", 0.9625, 0.1734, 0.6804], ["O", 0.7407, 0.9173, 0.7937], ["Y", 0.0328, 0.3499, 0.7444], ["Y", 0.5189, 0.8256, 0.8073], ["O", 0.2101, 0.3176, 0.7729], ["Hf", 0.5161, 0.8723, 0.9367], ["Y", 0.8217, 0.143, 0.8067], ["Y", 0.5227, 0.1285, 0.849], ["O", 0.8344, 0.6751, 0.6551], ["O", 0.1598, 0.3303, 0.6525], ["O", 0.4755, 0.8782, 0.7614], ["O", 0.9142, 0.3485, 0.7035], ["O", 0.5606, 0.1021, 0.7087], ["O", 0.1787, 0.3661, 0.9633], ["Hf", 0.212, 0.1553, 0.7442], ["O", 0.0096, 0.0255, 0.7584], ["O", 0.4865, 0.0052, 0.6507], ["O", 0.6845, 0.9824, 0.91], ["O", 0.2677, 0.0389, 0.8522], ["Hf", 0.2678, 0.9976, 0.931], ["O", 0.1987, 0.5743, 0.7318], ["Hf", 0.2102, 0.4344, 0.8097], ["O", 0.6223, 0.7145, 0.7452], ["O", 0.8883, 0.3918, 0.9092], ["O", 0.011, 0.3862, 0.7949]]}, "structure_after_r2scan": {"lattice_angstrom": [[9.228, 5.328, 0.0], [-9.228, 5.328, 0.0], [0.0, 0.0, 44.514]], "sites_fractional": [["Si", 0.9974, 0.4998, 0.6154], ["Si", 0.1671, 0.8331, 0.617], ["Si", 0.9968, 0.9964, 0.6167], ["Si", 0.1618, 0.3316, 0.6153], ["Si", 0.3301, 0.6618, 0.615], ["Si", 0.3303, 0.1711, 0.6149], ["Si", 0.4967, 0.4978, 0.6158], ["Si", 0.6608, 0.83, 0.6167], ["Si", 0.4943, 0.9983, 0.614], ["Si", 0.6659, 0.3325, 0.616], ["Si", 0.8301, 0.6645, 0.6171], ["Si", 0.8199, 0.1586, 0.6151], ["C", 0.1649, 0.6667, 0.6016], ["C", 0.3288, 0.0013, 0.6018], ["C", 0.1612, 0.1646, 0.6016], ["C", 0.3301, 0.4957, 0.6011], ["C", 0.4968, 0.8317, 0.6014], ["C", 0.4996, 0.3337, 0.6016], ["C", 0.6641, 0.6652, 0.6027], ["C", 0.83, 0.996, 0.6022], ["C", 0.6605, 0.165, 0.6006], ["C", 0.8312, 0.5002, 0.6018], ["C", 0.9983, 0.8309, 0.603], ["C", 0.9933, 0.3293, 0.6025], ["Si", 0.1662, 0.667, 0.5593], ["Si", 0.3321, 0.0, 0.5592], ["Si", 0.1654, 0.166, 0.5592], ["Si", 0.3328, 0.4988, 0.559], ["Si", 0.4997, 0.8329, 0.5591], ["Si", 0.5002, 0.3335, 0.5592], ["Si", 0.6663, 0.6663, 0.5596], ["Si", 0.8328, 0.9989, 0.5595], ["Si", 0.6657, 0.1666, 0.5587], ["Si", 0.8329, 0.5003, 0.5594], ["Si", 0.9997, 0.8326, 0.5598], ["Si", 0.9987, 0.3323, 0.5594], ["C", 0.1667, 0.5, 0.5451], ["C", 0.3333, 0.8333, 0.5451], ["C", 0.1667, 1.0, 0.5451], ["C", 0.3333, 0.3333, 0.5451], ["C", 0.5, 0.6667, 0.5451], ["C", 0.5, 0.1667, 0.5451], ["C", 0.6667, 0.5, 0.5451], ["C", 0.8333, 0.8333, 0.5451], ["C", 0.6667, 1.0, 0.5451], ["C", 0.8333, 0.3333, 0.5451], ["C", 0.0, 0.6667, 0.5451], ["C", 0.0, 0.1667, 0.5451], ["Si", 0.1667, 0.5, 0.5025], ["Si", 0.3333, 0.8333, 0.5025], ["Si", 0.1667, 1.0, 0.5025], ["Si", 0.3333, 0.3333, 0.5025], ["Si", 0.5, 0.6667, 0.5025], ["Si", 0.5, 0.1667, 0.5025], ["Si", 0.6667, 0.5, 0.5025], ["Si", 0.8333, 0.8333, 0.5025], ["Si", 0.6667, 1.0, 0.5025], ["Si", 0.8333, 0.3333, 0.5025], ["Si", 0.0, 0.6667, 0.5025], ["Si", 0.0, 0.1667, 0.5025], ["C", 0.1667, 0.6667, 0.4883], ["C", 0.3333, 0.0, 0.4883], ["C", 0.1667, 0.1667, 0.4883], ["C", 0.3333, 0.5, 0.4883], ["C", 0.5, 0.8333, 0.4883], ["C", 0.5, 0.3333, 0.4883], ["C", 0.6667, 0.6667, 0.4883], ["C", 0.8333, 0.0, 0.4883], ["C", 0.6667, 0.1667, 0.4883], ["C", 0.8333, 0.5, 0.4883], ["C", 0.0, 0.8333, 0.4883], ["C", 0.0, 0.3333, 0.4883], ["Si", 0.1667, 0.6667, 0.4459], ["Si", 0.3333, 0.0, 0.4459], ["Si", 0.1667, 0.1667, 0.4459], ["Si", 0.3333, 0.5, 0.4459], ["Si", 0.5, 0.8333, 0.4459], ["Si", 0.5, 0.3333, 0.4459], ["Si", 0.6667, 0.6667, 0.4459], ["Si", 0.8333, 0.0, 0.4459], ["Si", 0.6667, 0.1667, 0.4459], ["Si", 0.8333, 0.5, 0.4459], ["Si", 0.0, 0.8333, 0.4459], ["Si", 0.0, 0.3333, 0.4459], ["C", 1.0, 0.5, 0.4319], ["C", 0.1667, 0.8333, 0.4319], ["C", 0.0, 0.0, 0.4319], ["C", 0.1667, 0.3333, 0.4319], ["C", 0.3333, 0.6667, 0.4319], ["C", 0.3333, 0.1667, 0.4319], ["C", 0.5, 0.5, 0.4319], ["C", 0.6667, 0.8333, 0.4319], ["C", 0.5, 1.0, 0.4319], ["C", 0.6667, 0.3333, 0.4319], ["C", 0.8333, 0.6667, 0.4319], ["C", 0.8333, 0.1667, 0.4319], ["Si", 1.0, 0.5, 0.3894], ["Si", 0.1667, 0.8333, 0.3894], ["Si", 0.0, 0.0, 0.3894], ["Si", 0.1667, 0.3333, 0.3894], ["Si", 0.3333, 0.6667, 0.3894], ["Si", 0.3333, 0.1667, 0.3894], ["Si", 0.5, 0.5, 0.3894], ["Si", 0.6667, 0.8333, 0.3894], ["Si", 0.5, 1.0, 0.3894], ["Si", 0.6667, 0.3333, 0.3894], ["Si", 0.8333, 0.6667, 0.3894], ["Si", 0.8333, 0.1667, 0.3894], ["C", 0.1667, 0.6667, 0.3752], ["C", 0.3333, 0.0, 0.3752], ["C", 0.1667, 0.1667, 0.3752], ["C", 0.3333, 0.5, 0.3752], ["C", 0.5, 0.8333, 0.3752], ["C", 0.5, 0.3333, 0.3752], ["C", 0.6667, 0.6667, 0.3752], ["C", 0.8333, 0.0, 0.3752], ["C", 0.6667, 0.1667, 0.3752], ["C", 0.8333, 0.5, 0.3752], ["C", 0.0, 0.8333, 0.3752], ["C", 0.0, 0.3333, 0.3752], ["H", 0.1667, 0.6667, 0.3512], ["H", 0.3333, 0.0, 0.3512], ["H", 0.1667, 0.1667, 0.3512], ["H", 0.3333, 0.5, 0.3512], ["H", 0.5, 0.8333, 0.3512], ["H", 0.5, 0.3333, 0.3512], ["H", 0.6667, 0.6667, 0.3512], ["H", 0.8333, 0.0, 0.3512], ["H", 0.6667, 0.1667, 0.3512], ["H", 0.8333, 0.5, 0.3512], ["H", 0.0, 0.8333, 0.3512], ["H", 0.0, 0.3333, 0.3512], ["Si", 0.0011, 0.5024, 0.0002], ["Si", 0.1683, 0.8352, 0.0], ["Si", 0.0058, 0.001, 0.0003], ["Si", 0.1711, 0.3374, 0.0006], ["Si", 0.3394, 0.6689, 0.0004], ["Si", 0.337, 0.1672, 0.9997], ["Si", 0.5021, 0.4981, 0.9995], ["Si", 0.6708, 0.8359, 0.9995], ["Si", 0.5006, 0.0028, 0.0008], ["Si", 0.6716, 0.336, 0.9996], ["Si", 0.8389, 0.6688, 0.9983], ["Si", 0.8358, 0.1639, 0.0005], ["C", 0.1703, 0.6676, 0.0132], ["C", 0.3344, 0.0014, 0.0146], ["C", 0.1718, 0.1706, 0.0136], ["C", 0.3379, 0.5019, 0.0142], ["C", 0.5037, 0.8362, 0.0141], ["C", 0.5033, 0.3336, 0.0137], ["C", 0.6693, 0.6668, 0.0123], ["C", 0.8369, 0.9995, 0.0144], ["C", 0.67, 0.1684, 0.0136], ["C", 0.8359, 0.5021, 0.014], ["C", 0.002, 0.8332, 0.0144], ["C", 0.0023, 0.335, 0.0138], ["Si", 0.1672, 0.6668, 0.0562], ["Si", 0.3331, 0.0003, 0.0567], ["Si", 0.1677, 0.1673, 0.0563], ["Si", 0.3342, 0.5002, 0.0566], ["Si", 0.5006, 0.8338, 0.0565], ["Si", 0.5004, 0.3332, 0.0564], ["Si", 0.6673, 0.6666, 0.0558], ["Si", 0.8337, 0.9994, 0.0565], ["Si", 0.6672, 0.167, 0.0564], ["Si", 0.8336, 0.5005, 0.0564], ["Si", 0.9998, 0.8328, 0.0564], ["Si", 0.0002, 0.3335, 0.0565], ["C", 0.1667, 0.5, 0.0706], ["C", 0.3333, 0.8333, 0.0706], ["C", 0.1667, 1.0, 0.0706], ["C", 0.3333, 0.3333, 0.0706], ["C", 0.5, 0.6667, 0.0706], ["C", 0.5, 0.1667, 0.0706], ["C", 0.6667, 0.5, 0.0706], ["C", 0.8333, 0.8333, 0.0706], ["C", 0.6667, 1.0, 0.0706], ["C", 0.8333, 0.3333, 0.0706], ["C", 0.0, 0.6667, 0.0706], ["C", 0.0, 0.1667, 0.0706], ["Si", 0.1667, 0.5, 0.1131], ["Si", 0.3333, 0.8333, 0.1131], ["Si", 0.1667, 1.0, 0.1131], ["Si", 0.3333, 0.3333, 0.1131], ["Si", 0.5, 0.6667, 0.1131], ["Si", 0.5, 0.1667, 0.1131], ["Si", 0.6667, 0.5, 0.1131], ["Si", 0.8333, 0.8333, 0.1131], ["Si", 0.6667, 1.0, 0.1131], ["Si", 0.8333, 0.3333, 0.1131], ["Si", 0.0, 0.6667, 0.1131], ["Si", 0.0, 0.1667, 0.1131], ["C", 0.1667, 0.6667, 0.1273], ["C", 0.3333, 0.0, 0.1273], ["C", 0.1667, 0.1667, 0.1273], ["C", 0.3333, 0.5, 0.1273], ["C", 0.5, 0.8333, 0.1273], ["C", 0.5, 0.3333, 0.1273], ["C", 0.6667, 0.6667, 0.1273], ["C", 0.8333, 0.0, 0.1273], ["C", 0.6667, 0.1667, 0.1273], ["C", 0.8333, 0.5, 0.1273], ["C", 0.0, 0.8333, 0.1273], ["C", 0.0, 0.3333, 0.1273], ["Si", 0.1667, 0.6667, 0.1697], ["Si", 0.3333, 0.0, 0.1697], ["Si", 0.1667, 0.1667, 0.1697], ["Si", 0.3333, 0.5, 0.1697], ["Si", 0.5, 0.8333, 0.1697], ["Si", 0.5, 0.3333, 0.1697], ["Si", 0.6667, 0.6667, 0.1697], ["Si", 0.8333, 0.0, 0.1697], ["Si", 0.6667, 0.1667, 0.1697], ["Si", 0.8333, 0.5, 0.1697], ["Si", 0.0, 0.8333, 0.1697], ["Si", 0.0, 0.3333, 0.1697], ["C", 1.0, 0.5, 0.1837], ["C", 0.1667, 0.8333, 0.1837], ["C", 0.0, 0.0, 0.1837], ["C", 0.1667, 0.3333, 0.1837], ["C", 0.3333, 0.6667, 0.1837], ["C", 0.3333, 0.1667, 0.1837], ["C", 0.5, 0.5, 0.1837], ["C", 0.6667, 0.8333, 0.1837], ["C", 0.5, 1.0, 0.1837], ["C", 0.6667, 0.3333, 0.1837], ["C", 0.8333, 0.6667, 0.1837], ["C", 0.8333, 0.1667, 0.1837], ["Si", 1.0, 0.5, 0.2263], ["Si", 0.1667, 0.8333, 0.2263], ["Si", 0.0, 0.0, 0.2263], ["Si", 0.1667, 0.3333, 0.2263], ["Si", 0.3333, 0.6667, 0.2263], ["Si", 0.3333, 0.1667, 0.2263], ["Si", 0.5, 0.5, 0.2263], ["Si", 0.6667, 0.8333, 0.2263], ["Si", 0.5, 1.0, 0.2263], ["Si", 0.6667, 0.3333, 0.2263], ["Si", 0.8333, 0.6667, 0.2263], ["Si", 0.8333, 0.1667, 0.2263], ["C", 0.1667, 0.6667, 0.2404], ["C", 0.3333, 0.0, 0.2404], ["C", 0.1667, 0.1667, 0.2404], ["C", 0.3333, 0.5, 0.2404], ["C", 0.5, 0.8333, 0.2404], ["C", 0.5, 0.3333, 0.2404], ["C", 0.6667, 0.6667, 0.2404], ["C", 0.8333, 0.0, 0.2404], ["C", 0.6667, 0.1667, 0.2404], ["C", 0.8333, 0.5, 0.2404], ["C", 0.0, 0.8333, 0.2404], ["C", 0.0, 0.3333, 0.2404], ["H", 0.1667, 0.6667, 0.2645], ["H", 0.3333, 0.0, 0.2645], ["H", 0.1667, 0.1667, 0.2645], ["H", 0.3333, 0.5, 0.2645], ["H", 0.5, 0.8333, 0.2645], ["H", 0.5, 0.3333, 0.2645], ["H", 0.6667, 0.6667, 0.2645], ["H", 0.8333, 0.0, 0.2645], ["H", 0.6667, 0.1667, 0.2645], ["H", 0.8333, 0.5, 0.2645], ["H", 0.0, 0.8333, 0.2645], ["H", 0.0, 0.3333, 0.2645], ["Y", 0.5508, 0.4132, 0.7459], ["O", 0.1712, 0.8425, 0.9637], ["Hf", 0.5223, 0.3318, 0.9332], ["O", 0.3448, 0.8667, 0.9135], ["O", 0.9982, 0.5045, 0.6521], ["O", 0.4377, 0.1577, 0.906], ["Hf", 0.0041, 0.8298, 0.685], ["O", 0.3767, 0.3694, 0.9069], ["O", 0.5782, 0.6871, 0.8451], ["O", 0.5825, 0.0541, 0.8077], ["O", 0.8539, 0.8149, 0.7115], ["O", 0.679, 0.3367, 0.6525], ["O", 0.8119, 0.8073, 0.8875], ["O", 0.8464, 0.1609, 0.9638], ["O", 0.673, 0.3449, 0.9626], ["Y", 0.3702, 0.065, 0.6842], ["O", 0.6887, 0.484, 0.7081], ["O", 0.1482, 0.5193, 0.8446], ["O", 0.3607, 0.5874, 0.789], ["O", 0.3294, 0.1914, 0.6518], ["Y", 0.6457, 0.6603, 0.6893], ["O", 0.4867, 0.4782, 0.9619], ["O", 0.9956, 0.6484, 0.6998], ["O", 0.0185, 0.0042, 0.9644], ["O", 0.3885, 0.2516, 0.7104], ["Y", 0.9725, 0.3052, 0.8698], ["O", 0.3918, 0.1673, 0.7629], ["Hf", 0.3426, 0.506, 0.9325], ["O", 0.4759, 0.8721, 0.8559], ["O", 0.774, 0.9984, 0.707], ["Hf", 0.2918, 0.2034, 0.8717], ["O", 0.1322, 0.014, 0.9031], ["O", 0.8594, 0.6277, 0.8401], ["O", 0.1819, 0.2769, 0.8459], ["O", 0.8491, 0.6653, 0.9616], ["O", 0.9874, 0.185, 0.9085], ["Y", 0.5619, 0.1008, 0.7591], ["Y", 0.8794, 0.9677, 0.9286], ["Y", 0.1893, 0.6392, 0.6852], ["O", 0.139, 0.2439, 0.7126], ["O", 0.3495, 0.1668, 0.962], ["O", 0.4575, 0.6856, 0.9068], ["O", 0.9969, 0.992, 0.6542], ["O", 0.1702, 0.9741, 0.711], ["O", 0.6509, 0.8254, 0.6538], ["O", 0.4418, 0.7838, 0.7021], ["O", 0.7878, 0.1329, 0.6514], ["O", 0.6993, 0.3729, 0.7748], ["Hf", 0.9913, 0.3229, 0.9385], ["O", 0.4251, 0.5127, 0.7117], ["O", 0.1765, 0.8414, 0.6548], ["Y", 0.6524, 0.5481, 0.8629], ["O", 0.04, 0.696, 0.899], ["O", 0.7865, 0.2878, 0.841], ["Hf", 0.6042, 0.9617, 0.6825], ["O", 0.4914, 0.4934, 0.6531], ["Y", 0.0162, 0.8356, 0.8671], ["Hf", 0.8311, 0.4503, 0.6842], ["O", 0.324, 0.6461, 0.6506], ["Hf", 0.7973, 0.9175, 0.7484], ["Y", 0.859, 0.4619, 0.8098], ["Hf", 0.8902, 0.559, 0.9284], ["Y", 0.2649, 0.6833, 0.8812], ["Hf", 0.3269, 0.3539, 0.6815], ["O", 0.489, 0.3117, 0.8527], ["Hf", 0.6659, 0.8696, 0.8711], ["O", 0.3606, 0.6709, 0.9632], ["O", 0.8204, 0.0491, 0.8532], ["Hf", 0.4089, 0.67, 0.7413], ["O", 0.6708, 0.846, 0.9625], ["O", 0.6919, 0.4887, 0.9092], ["O", 0.8058, 0.1269, 0.7581], ["O", 0.9922, 0.4982, 0.9627], ["O", 0.4912, 0.0011, 0.964], ["O", 0.1699, 0.4803, 0.9098], ["Y", 0.9587, 0.1594, 0.6801], ["O", 0.7346, 0.8972, 0.7932], ["Y", 0.0284, 0.3325, 0.7445], ["Y", 0.5134, 0.8043, 0.8077], ["O", 0.2006, 0.2963, 0.773], ["Hf", 0.5091, 0.8609, 0.9372], ["Y", 0.8156, 0.1224, 0.8068], ["Y", 0.5161, 0.1076, 0.8492], ["O", 0.8306, 0.6668, 0.6547], ["O", 0.1578, 0.3249, 0.6529], ["O", 0.4639, 0.8576, 0.7621], ["O", 0.9133, 0.3371, 0.7034], ["O", 0.5539, 0.0851, 0.7093], ["O", 0.1764, 0.3587, 0.9632], ["Hf", 0.205, 0.1356, 0.7442], ["O", 0.0042, 0.003, 0.7587], ["O", 0.486, 0.9969, 0.6508], ["O", 0.6765, 0.9691, 0.91], ["O", 0.2636, 0.0201, 0.852], ["Hf", 0.2666, 0.9878, 0.9313], ["O", 0.1958, 0.5548, 0.7311], ["Hf", 0.2041, 0.4139, 0.8099], ["O", 0.6187, 0.7013, 0.7444], ["O", 0.8859, 0.3805, 0.9091], ["O", 0.0053, 0.3671, 0.7949]]}, "definitions": "The barrier for holes is the channel's valence edge less the insulator's, and that for electrons is the insulator's conduction edge less the channel's. By our own rule, the glass's valence edge passes over one filled level for every 20 anions, which in oxides usually puts it 0.2 to 0.7 eV under the highest, and with nitrogen can put it further. Its conduction edge passes over up to as many empty levels that are spread over fewer than ten atoms.", "run_times": ["r²SCAN and HSE06 on the channel's crystal (8 atoms): 8 s on 16 vCPUs (Intel Xeon).", "melt, quench and vibrations of the glass with PET-MAD, 6 runs (99 atoms): 831 to 927 s each on 4 vCPUs (Intel Xeon).", "r²SCAN relaxation of the glass in the DFT code, 6 runs (99 atoms): 112 to 301 s each on 16 vCPUs (AMD EPYC, Intel Xeon).", "levels of the glass in the DFT code, once with HSE06 and twice with dielectric-dependent PBE0, 6 runs (99 atoms): 342 to 863 s each on 16 vCPUs (AMD EPYC, Intel Xeon).", "melt and quench of the insulator on the channel with PET-MAD, 10 runs (268 atoms): 1,264 to 1,493 s each on 16 vCPUs (AMD EPYC).", "r²SCAN relaxation of the stack in the DFT code, 10 runs (364 atoms): 239 to 1,013 s each on 16 vCPUs (AMD EPYC, Intel Xeon)."]}